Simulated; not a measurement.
{"series": "Wet etching of Si(OH)F₂–OSiH₃, with 1 further water molecule", "what_changes": "the etchant", "about": "These values are gathered from the members' own records, and the series may have further members that aren't given here. A pair of members is compared in the methods that have both. The methods disagree on it if two put it in opposite orders, each by more than any stated margin, and it's otherwise too close to tell if one is within that margin. Signs are counted likewise. A percentage is null where the mean size is within the margin. Agreement between methods doesn't show that they're right.", "quantities": [{"quantity": "the free-energy barrier at 25 °C, in kJ/mol, as the largest rise from the separate reactants, their complex or an intermediate", "methods_and_checks": ["Each cluster is a free molecule, whose name gives the bond that breaks after a dash, or as atoms 1 and 2 of its SMILES, and one step's rate isn't a film's etch rate. The functionals' values are def2-TZVPD single points by PySCF 2.15.1, in SMD water unless another continuum is named, on B3LYP-D4's structures, which a learned potential proposed, and with B3LYP-D4's vibrations. Any CCSD(T) is Psi4 1.11's DLPNO, with MP2's correction to the basis limit and ωB97M-V's solvation. The separate reactants are the cluster alone, and the etchant with its waters, each at 1 mol/L but for water, which is pure. Every method's barrier is along the path whose top is the lowest found by ωB97M-V, though it may start from a minimum beside that path, and every method's highest free energy is on that same path, which needn't be the lowest by the other methods. These calculations missed their check against measurements. ωB97M-V's barriers are 13 kJ/mol (17%) off on average for molecules in water, and order 49 of 53 clearly different pairs rightly, but its differences are about as far off as the measured ones are large. Against films' etch rates it's 27 kJ/mol (30%) off for Si, Ge and their compounds, and 44 (54%) too low for metals' oxides. It orders only 24 of 35 clear pairs of films rightly, and wrongly makes nitride faster than silica in dilute HF, and Ge slower than Si in H₂O₂.", {"for": ["OH⁻", "H₃O⁺ (hydrolysis)", "F⁻", "HF₂⁻"], "about": "The continuum alone hydrates a small ion too weakly, so with few waters the separate reactants lie too high, by tens of kJ/mol where there are none, and the levels above them are too low. The barrier can still be much higher, with so little water to carry a proton or hydrate the group that leaves."}, {"for": ["OH⁻", "H₃O⁺ (hydrolysis)"], "about": "Water's own path also runs in such a bath, so a barrier above water's doesn't mean that this etchant slows the step."}], "members": [{"member": "water", "note": "Associative.", "ωB97M-V": 63.6, "PBE0-D3(BJ)": 66.8, "r²SCAN-D4": 57.5, "LC-ωPBE-D3(BJ)": 65.5, "CCSD(T)": 76.1, "ωB97M-V in C-PCM": 79.1}, {"member": "OH⁻", "note": "Associative.", "ωB97M-V": 64.6, "PBE0-D3(BJ)": 59.0, "r²SCAN-D4": 54.2, "LC-ωPBE-D3(BJ)": 68.5, "CCSD(T)": 68.5, "ωB97M-V in C-PCM": 58.4}, {"member": "H₃O⁺ (hydrolysis)", "note": "Associative.", "ωB97M-V": 102.1, "PBE0-D3(BJ)": 106.3, "r²SCAN-D4": 104.1, "LC-ωPBE-D3(BJ)": 103.4, "CCSD(T)": 105.2, "ωB97M-V in C-PCM": 104.3}, {"member": "HF", "note": "Associative. Its record lists a doubt.", "ωB97M-V": 50.4, "PBE0-D3(BJ)": 52.5, "r²SCAN-D4": 41.5, "LC-ωPBE-D3(BJ)": 53.1, "CCSD(T)": 58.9, "ωB97M-V in C-PCM": 61.3}, {"member": "F⁻", "note": "Associative.", "ωB97M-V": 80.8, "PBE0-D3(BJ)": 73.6, "r²SCAN-D4": 71.9, "LC-ωPBE-D3(BJ)": 84.4, "CCSD(T)": 78.9, "ωB97M-V in C-PCM": 79.4}, {"member": "HF₂⁻", "note": "Associative.", "ωB97M-V": 39.8, "PBE0-D3(BJ)": 38.1, "r²SCAN-D4": 34.8, "LC-ωPBE-D3(BJ)": 41.8, "CCSD(T)": 41.6, "ωB97M-V in C-PCM": 43.9}, {"member": "H₃PO₄", "note": "Associative.", "ωB97M-V": 52.7, "PBE0-D3(BJ)": 55.0, "r²SCAN-D4": 52.3, "LC-ωPBE-D3(BJ)": 54.4, "CCSD(T)": 60.8, "ωB97M-V in C-PCM": 59.9}], "agreement": {"margin": 4.0, "all methods": {"on_each_member's_sign": {"agree": 7, "disagree": 0}, "on_each_pair's_order": {"agree": 16, "disagree": 0, "too_close_to_tell": 5}}, "PBE0-D3(BJ) against ωB97M-V": {"on_each_member's_sign": {"agree": 7, "disagree": 0}, "on_each_pair's_order": {"agree": 18, "disagree": 0, "too_close_to_tell": 3}, "mean_difference": -0.386, "mean_absolute_difference_as_percent_of_the_mean_size": 5.8, "mean_absolute_difference_in_changes_between_members_as_percent_of_their_mean_size": 21.5}, "r²SCAN-D4 against ωB97M-V": {"on_each_member's_sign": {"agree": 7, "disagree": 0}, "on_each_pair's_order": {"agree": 18, "disagree": 0, "too_close_to_tell": 3}, "mean_difference": -5.39, "mean_absolute_difference_as_percent_of_the_mean_size": 9.2, "mean_absolute_difference_in_changes_between_members_as_percent_of_their_mean_size": 22.4}, "LC-ωPBE-D3(BJ) against ωB97M-V": {"on_each_member's_sign": {"agree": 7, "disagree": 0}, "on_each_pair's_order": {"agree": 19, "disagree": 0, "too_close_to_tell": 2}, "mean_difference": 2.44, "mean_absolute_difference_as_percent_of_the_mean_size": 3.8, "mean_absolute_difference_in_changes_between_members_as_percent_of_their_mean_size": 4.8}, "CCSD(T) against ωB97M-V": {"on_each_member's_sign": {"agree": 7, "disagree": 0}, "on_each_pair's_order": {"agree": 18, "disagree": 0, "too_close_to_tell": 3}, "mean_difference": 5.14, "mean_absolute_difference_as_percent_of_the_mean_size": 8.8, "mean_absolute_difference_in_changes_between_members_as_percent_of_their_mean_size": 23.7}, "ωB97M-V in C-PCM against ωB97M-V": {"on_each_member's_sign": {"agree": 7, "disagree": 0}, "on_each_pair's_order": {"agree": 16, "disagree": 0, "too_close_to_tell": 5}, "mean_difference": 4.61, "mean_absolute_difference_as_percent_of_the_mean_size": 10.5, "mean_absolute_difference_in_changes_between_members_as_percent_of_their_mean_size": 36.5}}}, {"quantity": "the path's highest free energy above the separate reactants at 25 °C, in kJ/mol", "methods_and_checks": ["Each cluster is a free molecule, whose name gives the bond that breaks after a dash, or as atoms 1 and 2 of its SMILES, and one step's rate isn't a film's etch rate. The functionals' values are def2-TZVPD single points by PySCF 2.15.1, in SMD water unless another continuum is named, on B3LYP-D4's structures, which a learned potential proposed, and with B3LYP-D4's vibrations. Any CCSD(T) is Psi4 1.11's DLPNO, with MP2's correction to the basis limit and ωB97M-V's solvation. The separate reactants are the cluster alone, and the etchant with its waters, each at 1 mol/L but for water, which is pure. Every method's barrier is along the path whose top is the lowest found by ωB97M-V, though it may start from a minimum beside that path, and every method's highest free energy is on that same path, which needn't be the lowest by the other methods. These calculations missed their check against measurements. ωB97M-V's barriers are 13 kJ/mol (17%) off on average for molecules in water, and order 49 of 53 clearly different pairs rightly, but its differences are about as far off as the measured ones are large. Against films' etch rates it's 27 kJ/mol (30%) off for Si, Ge and their compounds, and 44 (54%) too low for metals' oxides. It orders only 24 of 35 clear pairs of films rightly, and wrongly makes nitride faster than silica in dilute HF, and Ge slower than Si in H₂O₂.", {"for": ["OH⁻", "H₃O⁺ (hydrolysis)", "F⁻", "HF₂⁻"], "about": "The continuum alone hydrates a small ion too weakly, so with few waters the separate reactants lie too high, by tens of kJ/mol where there are none, and the levels above them are too low. The barrier can still be much higher, with so little water to carry a proton or hydrate the group that leaves."}, {"for": ["OH⁻", "H₃O⁺ (hydrolysis)"], "about": "Water's own path also runs in such a bath, so a barrier above water's doesn't mean that this etchant slows the step."}], "members": [{"member": "water", "ωB97M-V": 63.6, "PBE0-D3(BJ)": 66.8, "r²SCAN-D4": 57.5, "LC-ωPBE-D3(BJ)": 65.5, "CCSD(T)": 76.1, "ωB97M-V in C-PCM": 79.1}, {"member": "OH⁻", "ωB97M-V": -3.7, "PBE0-D3(BJ)": -5.0, "r²SCAN-D4": -14.2, "LC-ωPBE-D3(BJ)": -1.6, "CCSD(T)": 4.2, "ωB97M-V in C-PCM": -19.0}, {"member": "H₃O⁺ (hydrolysis)", "ωB97M-V": 102.1, "PBE0-D3(BJ)": 106.3, "r²SCAN-D4": 104.1, "LC-ωPBE-D3(BJ)": 103.4, "CCSD(T)": 105.2, "ωB97M-V in C-PCM": 104.3}, {"member": "HF", "ωB97M-V": 50.4, "PBE0-D3(BJ)": 52.5, "r²SCAN-D4": 41.5, "LC-ωPBE-D3(BJ)": 53.1, "CCSD(T)": 58.9, "ωB97M-V in C-PCM": 61.3}, {"member": "F⁻", "ωB97M-V": 24.3, "PBE0-D3(BJ)": 24.9, "r²SCAN-D4": 13.7, "LC-ωPBE-D3(BJ)": 35.9, "CCSD(T)": 22.5, "ωB97M-V in C-PCM": 24.0}, {"member": "HF₂⁻", "ωB97M-V": 29.4, "PBE0-D3(BJ)": 34.7, "r²SCAN-D4": 23.1, "LC-ωPBE-D3(BJ)": 38.8, "CCSD(T)": 32.4, "ωB97M-V in C-PCM": 32.6}, {"member": "H₃PO₄", "ωB97M-V": 52.7, "PBE0-D3(BJ)": 55.0, "r²SCAN-D4": 52.3, "LC-ωPBE-D3(BJ)": 54.4, "CCSD(T)": 60.8, "ωB97M-V in C-PCM": 59.9}], "agreement": {"margin": 4.0, "all methods": {"on_each_member's_sign": {"agree": 6, "disagree": 1}, "on_each_pair's_order": {"agree": 19, "disagree": 0, "too_close_to_tell": 2}}, "PBE0-D3(BJ) against ωB97M-V": {"on_each_member's_sign": {"agree": 6, "disagree": 0, "too_close_to_tell": 1}, "on_each_pair's_order": {"agree": 20, "disagree": 0, "too_close_to_tell": 1}, "mean_difference": 2.34, "mean_absolute_difference_as_percent_of_the_mean_size": 5.8, "mean_absolute_difference_in_changes_between_members_as_percent_of_their_mean_size": 6.7}, "r²SCAN-D4 against ωB97M-V": {"on_each_member's_sign": {"agree": 6, "disagree": 0, "too_close_to_tell": 1}, "on_each_pair's_order": {"agree": 20, "disagree": 0, "too_close_to_tell": 1}, "mean_difference": -5.83, "mean_absolute_difference_as_percent_of_the_mean_size": 13.7, "mean_absolute_difference_in_changes_between_members_as_percent_of_their_mean_size": 14.5}, "LC-ωPBE-D3(BJ) against ωB97M-V": {"on_each_member's_sign": {"agree": 6, "disagree": 0, "too_close_to_tell": 1}, "on_each_pair's_order": {"agree": 19, "disagree": 0, "too_close_to_tell": 2}, "mean_difference": 4.39, "mean_absolute_difference_as_percent_of_the_mean_size": 9.4, "mean_absolute_difference_in_changes_between_members_as_percent_of_their_mean_size": 11.2}, "CCSD(T) against ωB97M-V": {"on_each_member's_sign": {"agree": 6, "disagree": 0, "too_close_to_tell": 1}, "on_each_pair's_order": {"agree": 20, "disagree": 0, "too_close_to_tell": 1}, "mean_difference": 5.9, "mean_absolute_difference_as_percent_of_the_mean_size": 13.8, "mean_absolute_difference_in_changes_between_members_as_percent_of_their_mean_size": 14.0}, "ωB97M-V in C-PCM against ωB97M-V": {"on_each_member's_sign": {"agree": 6, "disagree": 0, "too_close_to_tell": 1}, "on_each_pair's_order": {"agree": 20, "disagree": 0, "too_close_to_tell": 1}, "mean_difference": 3.34, "mean_absolute_difference_as_percent_of_the_mean_size": 16.7, "mean_absolute_difference_in_changes_between_members_as_percent_of_their_mean_size": 28.6}}}, {"quantity": "the free energy of the whole reaction with the neutral reagent, between separate molecules with no explicit water at 25 °C, in kJ/mol", "methods_and_checks": ["Each cluster is a free molecule, whose name gives the bond that breaks after a dash, or as atoms 1 and 2 of its SMILES, and one step's rate isn't a film's etch rate. The functionals' values are def2-TZVPD single points by PySCF 2.15.1, in SMD water unless another continuum is named, on B3LYP-D4's structures, which a learned potential proposed, and with B3LYP-D4's vibrations. Any CCSD(T) is Psi4 1.11's DLPNO, with MP2's correction to the basis limit and ωB97M-V's solvation. The separate reactants are the cluster alone, and the etchant with its waters, each at 1 mol/L but for water, which is pure.", "Against eight measured equilibria, ωB97M-V's net reactions are 28 kJ/mol (109%) too favourable for the four in which HF replaces a borate's OH, and 6 (47%) off on average for the rest.", {"for": ["HF"], "about": "Against the NBS tables (Wagman et al., J. Phys. Chem. Ref. Data 11, Suppl. 2, 1982), ωB97M-V in SMD hydrates a lone HF 14 kJ/mol (43%) too weakly, and a water 4 kJ/mol (16%) too strongly, which by itself makes the side with HF too high."}], "members": [{"member": "water", "ωB97M-V": 1.2, "PBE0-D3(BJ)": 1.5, "r²SCAN-D4": 0.1, "LC-ωPBE-D3(BJ)": 3.1, "CCSD(T)": 3.9, "ωB97M-V in C-PCM": 1.9}, {"member": "HF", "ωB97M-V": -18.7, "PBE0-D3(BJ)": -17.5, "r²SCAN-D4": -22.7, "LC-ωPBE-D3(BJ)": -14.8, "CCSD(T)": -18.5, "ωB97M-V in C-PCM": -15.3}, {"member": "H₃PO₄", "ωB97M-V": 23.0, "PBE0-D3(BJ)": 22.6, "r²SCAN-D4": 22.3, "LC-ωPBE-D3(BJ)": 23.1, "CCSD(T)": 23.3, "ωB97M-V in C-PCM": 24.6}], "agreement": {"margin": 4.0, "all methods": {"on_each_member's_sign": {"agree": 2, "disagree": 0, "too_close_to_tell": 1}, "on_each_pair's_order": {"agree": 3, "disagree": 0}}, "PBE0-D3(BJ) against ωB97M-V": {"on_each_member's_sign": {"agree": 2, "disagree": 0, "too_close_to_tell": 1}, "on_each_pair's_order": {"agree": 3, "disagree": 0}, "mean_difference": 0.367, "mean_absolute_difference_as_percent_of_the_mean_size": 4.4, "mean_absolute_difference_in_changes_between_members_as_percent_of_their_mean_size": 3.8}, "r²SCAN-D4 against ωB97M-V": {"on_each_member's_sign": {"agree": 2, "disagree": 0, "too_close_to_tell": 1}, "on_each_pair's_order": {"agree": 3, "disagree": 0}, "mean_difference": -1.93, "mean_absolute_difference_as_percent_of_the_mean_size": 13.5, "mean_absolute_difference_in_changes_between_members_as_percent_of_their_mean_size": 7.9}, "LC-ωPBE-D3(BJ) against ωB97M-V": {"on_each_member's_sign": {"agree": 2, "disagree": 0, "too_close_to_tell": 1}, "on_each_pair's_order": {"agree": 3, "disagree": 0}, "mean_difference": 1.97, "mean_absolute_difference_as_percent_of_the_mean_size": 13.8, "mean_absolute_difference_in_changes_between_members_as_percent_of_their_mean_size": 9.1}, "CCSD(T) against ωB97M-V": {"on_each_member's_sign": {"agree": 2, "disagree": 0, "too_close_to_tell": 1}, "on_each_pair's_order": {"agree": 3, "disagree": 0}, "mean_difference": 1.07, "mean_absolute_difference_as_percent_of_the_mean_size": 7.5, "mean_absolute_difference_in_changes_between_members_as_percent_of_their_mean_size": 6.0}, "ωB97M-V in C-PCM against ωB97M-V": {"on_each_member's_sign": {"agree": 2, "disagree": 0, "too_close_to_tell": 1}, "on_each_pair's_order": {"agree": 3, "disagree": 0}, "mean_difference": 1.9, "mean_absolute_difference_as_percent_of_the_mean_size": 13.3, "mean_absolute_difference_in_changes_between_members_as_percent_of_their_mean_size": 6.5}}}]}